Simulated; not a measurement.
{"formula": "Ca2NiSi", "space_group": "Amm2", "property": "band gap", "method": {"name": "HSE06, without phonons or spin–orbit coupling", "program": "dft", "known_error": "In our tests HSE06 closed several narrow gaps, of up to 0.3 eV, and an optical one of 0.75 eV. A zero can also be false where the real crystal has a lower symmetry."}, "caution": "The crystal's structure or ground state is in some doubt; see the notes after the results.", "values": {"band_gap_eV": 0.0}, "structure": {"cell": {"a": 4.261, "b": 4.597, "c": 9.598}, "sites": [["Ca", "2a", 0, 0, 0], ["Ca", "2b", 0.5, 0, 0.2984], ["Ni", "2a", 0, 0, 0.6811], ["Si", "2b", 0.5, 0, 0.6151]], "relaxed_in": "r²SCAN", "starting_structure": "a calculated one from the Alexandria database"}, "ground_state": {"method": "r²SCAN", "program": "dft", "energy_above_hull_meV_per_atom": 73, "band_gap_eV": 0.0, "magnetic_order": "none"}, "notes_on_the_results": {"notes": ["The remaining notes are on the crystal's structure and ground state.", "Another structure of this formula, one from Alexandria in space group R3m, lies 54 meV per atom below the crystal."]}, "run_times": {"this_property": ["HSE06 single point with band energies (4 atoms, 216 k-points, bands at 10 k-points): 16 s on 16 vCPUs (AMD EPYC)."]}}